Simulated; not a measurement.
{"formula": "C9H12CuN4O4", "space_group": "P-1", "property": "orbital make-up of the electronic states", "method": {"name": "r²SCAN+rVV10, with Löwdin's projections of the states", "program": "our DFT code", "known_error": "In our tests on 61 crystals, our DFT code and VASP agreed within 0.05 eV on a centre and 1 point on a share nine times in ten, but another choice of orbitals often changes a share by 10 to 60% of itself, and typically moves a centre by 0.1 eV, or by 0.3 for an early metal's d and 0.7 for a metal's p."}, "notes": ["Our DFT code projects the states on free atoms' orbitals, made orthogonal by Löwdin's method, and our own script averages over energy, so counts and shares are approximate.", "A shell's centre is the mean energy of the middle 80% of its filled states, over all its element's atoms, and its marks are the means around their 10% and 90% points. Its count includes its share of the bonds, so a formally empty shell has one too.", "Energies are from the valence-band top, and states are counted down to −12 eV. A shell may have gaps between its marks, so its centre is a mean and needn't be a level. Weight in a distant band can pull a mark far out, and the centre too.", "The shares of the highest filled and the lowest empty state are means over any states that are degenerate with them. Those within 0.3 eV can differ, since a flatter band nearby can outweigh that state.", "The rest of the states lies in shells that aren't named, such as most elements' outer s, or in no orbital, as between the atoms. Most metals' empty p shells aren't projected on, so their neighbours' counts and shares take in part of that weight.", "The remaining notes are on the crystal's structure and ground state.", "r²SCAN binds monovalent Cu in oxides too weakly against divalent Cu and the metal, by about 0.1 eV for each Cu atom in our test against measurement. So it makes Cu₂O unstable against CuO and Cu, though the real one is stable.", "Without a U, the gap in r²SCAN+rVV10 of a compound with moments on an open d shell can be several times too narrow.", "r²SCAN+rVV10 can choose the wrong magnetic order, or give one to a crystal that really has none."], "caution": "Some of these results are doubtful; see the notes after them.", "structure": {"cell": {"a": 6.674, "b": 7.574, "c": 11.668, "alpha": 72.95, "beta": 86.91, "gamma": 77.16}, "sites": [["Cu", "2i", 0.0744, 0.4453, 0.3424], ["C", "2i", 0.0938, 0.1404, 0.7008], ["C", "2i", 0.1796, 0.1124, 0.5311], ["C", "2i", 0.2268, 0.742, 0.9879], ["C", "2i", 0.2534, 0.6175, 0.1158], ["C", "2i", 0.256, 0.0518, 0.4273], ["C", "2i", 0.2895, 0.1563, 0.2216], ["C", "2i", 0.3498, 0.8672, 0.431], ["C", "2i", 0.3857, 0.9757, 0.218], ["C", "2i", 0.4164, 0.8295, 0.3242], ["O", "2i", 0.0896, 0.5809, 0.1713], ["O", "2i", 0.2268, 0.6234, 0.6935], ["O", "2i", 0.2795, 0.2448, 0.9491], ["O", "2i", 0.4282, 0.5582, 0.1624], ["N", "2i", 0.045, 0.3144, 0.6246], ["N", "2i", 0.1008, 0.2959, 0.515], ["N", "2i", 0.1775, 0.0094, 0.6462], ["N", "2i", 0.2276, 0.1943, 0.3241], ["H", "2i", 0.069, 0.1125, 0.7958], ["H", "2i", 0.077, 0.7519, 0.9508], ["H", "2i", 0.1535, 0.3174, 0.905], ["H", "2i", 0.2128, 0.7583, 0.6878], ["H", "2i", 0.243, 0.8837, 0.9861], ["H", "2i", 0.2605, 0.2714, 0.1397], ["H", "2i", 0.3489, 0.6876, 0.9332], ["H", "2i", 0.347, 0.5573, 0.7444], ["H", "2i", 0.3662, 0.7571, 0.5158], ["H", "2i", 0.3831, 0.3178, 0.9148], ["H", "2i", 0.4374, 0.9536, 0.1328], ["H", "2i", 0.4908, 0.6872, 0.3239]], "relaxed_in": "r²SCAN+rVV10", "starting_structure": "a measured one from the Crystallography Open Database"}, "values": {"filled_shells": {"Cu 3d": {"electrons_per_atom": 9.3, "centre_eV": -2.02, "lower_mark_eV": -4.4, "upper_mark_eV": -0.5}, "C 2p": {"electrons_per_atom": 2.6, "centre_eV": -5.24, "lower_mark_eV": -9.9, "upper_mark_eV": -1.6}, "O 2p": {"electrons_per_atom": 4.9, "centre_eV": -3.53, "lower_mark_eV": -7.6, "upper_mark_eV": -1.0}, "N 2p": {"electrons_per_atom": 3.6, "centre_eV": -4.79, "lower_mark_eV": -10.0, "upper_mark_eV": -1.4}, "H 1s": {"electrons_per_atom": 0.6, "centre_eV": -5.92, "lower_mark_eV": -9.4, "upper_mark_eV": -3.5}}, "shares_within_0.3_eV_of_the_valence_band_top_percent": {"Cu 3d": 33, "N 2p": 28, "O 2p": 16, "C 2p": 11, "H 1s": 1, "the rest": 10}, "shares_within_0.3_eV_of_the_conduction_band_bottom_percent": {"Cu 3d": 59, "N 2p": 18, "O 2p": 8, "C 2p": 3, "H 1s": 1, "the rest": 11}, "shares_of_the_highest_filled_state_percent": {"Cu 3d": 32, "N 2p": 31, "O 2p": 17, "C 2p": 7, "H 1s": 1, "the rest": 12}, "shares_of_the_lowest_empty_state_percent": {"Cu 3d": 59, "N 2p": 18, "O 2p": 7, "C 2p": 3, "H 1s": 1, "the rest": 12}}, "ground_state": {"method": "r²SCAN+rVV10", "program": "our DFT code", "energy_above_hull_meV_per_atom": 188, "magnetic_order": "antiferromagnetic"}, "notes_on_the_results": {"notes": ["What a shell has below the lowest energy that is counted, as in the 2s bands of N, O and F, is left out, so its count can be short. That limit may run through a band here, so the marks and centres of N 2p may depend on it."]}, "run_times": {"this_property": ["Our DFT code, r²SCAN+rVV10 single point with density of states (60 atoms, 48 k-points, 360-point k-mesh for the density of states, spin-polarised): 12 min on 16 vCPUs (AMD EPYC)."]}}